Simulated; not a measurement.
{"formula": "PbTiO3", "space_group": "P2/c", "property": "electric field gradients and quadrupole couplings", "method": {"name": "r²SCAN", "program": "dft", "known_error": "In our tests on 74 crystals, 83 quadrupole couplings of various elements lay typically 10% from the measured ones, and within 25% four times in five, though small ones can be far off."}, "notes": ["The gradients are for atoms at rest. Vzz is the tensor's principal value of largest size. A coupling is the size of eQVzz/h, for the isotope's tabulated quadrupole moment Q (Stone, IAEA, INDC(NDS)-0833, 2021). A site's number counts its element's sites in the structure's order.", "Spin–orbit coupling is left out, which can move the gradients at and beside Pb. In our tests it moved some heavy elements' by next to nothing, and Bi's in Bi₂Se₃ by over half.", "We haven't compared a gradient at Pb with measurement, so the known error doesn't cover it.", "The remaining notes are on the crystal's structure and ground state.", "In a wide-gap oxide of Ti, V, Nb, Ta, Mo or W, the gap in r²SCAN is typically 0 to 15% below the measured edge of absorption, by our tests.", "With spin–orbit coupling a gap in r²SCAN is usually too narrow, so it needn't be nearer the real one than the gap without."], "caution": "Some of these results are doubtful; see the notes after them.", "values": {"sites": {"Pb": {"Vzz_1e21_V_per_m2": -31.2, "asymmetry": 0.35}, "Ti": {"Vzz_1e21_V_per_m2": -3.21, "asymmetry": 0.59, "Vzz_axis": "at 39° to its shortest bond (to O)", "isotope": "49Ti", "quadrupole_coupling_size_MHz": 19.2, "highest_NQR_line_MHz": 3.96}, "O1": {"Vzz_1e21_V_per_m2": 1.62, "asymmetry": 0.3, "isotope": "17O", "quadrupole_coupling_size_MHz": 1.0, "highest_NQR_line_MHz": 0.295}, "O2": {"Vzz_1e21_V_per_m2": -2.86, "asymmetry": 0.87, "isotope": "17O", "quadrupole_coupling_size_MHz": 1.77, "highest_NQR_line_MHz": 0.479}}}, "structure": {"cell": {"a": 5.68, "b": 5.169, "c": 6.022, "beta": 105.38}, "sites": [["Pb", "2e", 0, 0.2089, 0.25], ["Ti", "2f", 0.5, 0.706, 0.25], ["O", "2b", 0.5, 0.5, 0], ["O", "4g", 0.2293, 0.1032, 0.6521]], "relaxed_in": "r²SCAN", "starting_structure": "a calculated one from the Alexandria database"}, "ground_state": {"method": "r²SCAN", "program": "dft", "energy_above_hull_meV_per_atom": 52, "magnetic_order": "none"}, "notes_on_the_results": {"notes": ["Where the asymmetry is near 1, Vzz's sign and axis say little.", "The remaining notes are on the crystal's structure and ground state.", "The crystal's relaxation began in space group C2/c with 20 atoms in the primitive cell, and ended within 0.03 Å of the higher symmetry of space group P2/c.", "The crystal lies 52 meV per atom above another structure of this formula, a measured one (COD 2107521) in space group P4mm."]}, "run_times": {"this_property": ["r²SCAN single point with electric field gradients (10 atoms, 240 k-points): 17 s on 4 vCPUs (AMD EPYC)."]}}